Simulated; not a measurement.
{"formula": "YCo3Al2", "space_group": "P6/mmm", "property": "magnetic moments under pressure", "method": {"name": "r²SCAN, from cells of slightly less and more volume with the shape and atoms relaxed, at 0 K", "program": "dft", "known_error": "In our tests of r²SCAN on three strongly magnetic metals, the net moment's fall with pressure was within 12% of the measured one in two of them, but three times too small in YFe₂, and in 29 crystals whose d ln m/d ln V was 1 or more, another meta-GGA found no magnetic order in half, and typically differed by a factor of two in the rest."}, "notes": ["The remaining notes are on the crystal's structure and ground state.", "r²SCAN puts the magnetic metals Cr, Fe and Co too low in energy beside many of their compounds, so one that has been made can seem unstable, most of all where that element is among its competing phases.", "r²SCAN can give a metal moments that are too large, or that the real one lacks, and can choose the wrong order."], "caution": "Some of these results are doubtful; see the notes after them.", "structure": {"cell": {"a": 5.186, "c": 3.799}, "sites": [["Y", "1a", 0, 0, 0], ["Co", "3g", 0.5, 0, 0.5], ["Al", "2c", "1/3", "2/3", 0]], "relaxed_in": "r²SCAN", "starting_structure": "a guess, made by putting other elements into a known structure and scaling its cell"}, "values": {"log_moment_slope_with_log_volume": 2.39, "hydrostatic_bulk_modulus_GPa": 124}, "ground_state": {"method": "r²SCAN", "program": "dft", "energy_above_hull_meV_per_atom": 89, "magnetic_order": "antiferromagnetic"}, "notes_on_the_results": {"notes": ["With 2% less and more volume (steps of 0.02 in ln V), and the shape and atoms relaxed, in the same magnetic order, the pressure changes by +2.58 and −2.38 GPa, which is a bulk modulus of 124 GPa. Each 1% of volume changes a by 0.32% and c by 0.36%.", "The integral of the spin density's size, which is 0.76 μB per atom, changes by −4.94% when squeezed and by +4.63% when stretched, so d ln m/d ln V is 2.39.", "Its elastic constants didn't settle whether the structure is mechanically stable, and these results are for it with its symmetry kept.", "The remaining notes are on the crystal's structure and ground state.", "The crystal's relaxation moved far from the starting structure.", "Another structure of this formula, one built by analogy with a form of YCo₃Ga₂, in space group P6/mmm too but with its atoms arranged differently, lies 39 meV per atom below the crystal."]}, "run_times": {"this_property": ["r²SCAN relaxation in a fixed cell, 7 runs (12 atoms, 700 k-points, spin-polarised, 1 step): 9 to 19 s each on 16 vCPUs, summing to 90 s."]}}